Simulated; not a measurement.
{"formula": "Co2SiO4", "space_group": "Fd-3m", "property": "orbital make-up of the electronic states", "method": {"name": "r²SCAN+U (U = 2.3 eV on Co), with Löwdin's projections of the states", "program": "our DFT code", "known_error": "In our tests on eleven compounds of Cr to Ni, VASP's U, which acts on other orbitals than our DFT code's, gave the d states 1 to 9 points more of the valence edge, in one made the lowest empty state another band's, and moved the d states' centre up by up to 0.4 eV and the anion's p down by up to 0.6 in the five where those were compared, while another choice of orbitals often changes a share by 10 to 60% of itself."}, "notes": ["Our DFT code projects the states on free atoms' orbitals, made orthogonal by Löwdin's method, and our own script averages over energy, so counts and shares are approximate.", "A shell's centre is the mean energy of the middle 80% of its filled states, over all its element's atoms, and its marks are the means around their 10% and 90% points. Its count includes its share of the bonds, so a formally empty shell has one too.", "What a shell has below the lowest energy that is counted, as in the 2s bands of N, O and F, is left out, so its count can be short.", "Energies are from the valence-band top, and states are counted down to −12 eV. A shell may have gaps between its marks, so its centre is a mean and needn't be a level. Weight in a distant band can pull a mark far out, and the centre too.", "The U lowers the filled states of the shell that it acts on and raises the empty ones, so these figures depend on its size.", "The shares of the highest filled and the lowest empty state are means over any states that are degenerate with them. Those within 0.3 eV can differ, since a flatter band nearby can outweigh that state.", "The rest of the states lies in shells that aren't named, such as most elements' outer s, or in no orbital, as between the atoms. Most metals' empty p shells aren't projected on, so their neighbours' counts and shares take in part of that weight.", "The remaining notes are on the crystal's structure and ground state.", "In our tests on oxides, the gap in r²SCAN with a U missed measured ones by 0.5 eV on average, and was about as often too wide as too narrow.", "r²SCAN+U can choose the wrong magnetic order, or give one to a crystal that really has none."], "caution": "The crystal's structure or ground state is in some doubt; see the notes after the results.", "values": {"filled_shells": {"Co 3d": {"electrons_per_atom": 7.2, "centre_eV": -2.91, "lower_mark_eV": -5.8, "upper_mark_eV": -0.6}, "Si 3p": {"electrons_per_atom": 0.9, "centre_eV": -5.53, "lower_mark_eV": -7.0, "upper_mark_eV": -2.3}, "O 2p": {"electrons_per_atom": 5.2, "centre_eV": -3.99, "lower_mark_eV": -7.0, "upper_mark_eV": -1.2}}, "shares_within_0.3_eV_of_the_valence_band_top_percent": {"Co 3d": 71, "O 2p": 29, "the rest": 1}, "shares_within_0.3_eV_of_the_conduction_band_bottom_percent": {"Co 3d": 92, "O 2p": 4, "Si 3p": 1, "the rest": 2}, "shares_of_the_highest_filled_state_percent": {"Co 3d": 79, "O 2p": 21}, "shares_of_the_lowest_empty_state_percent": {"Co 3d": 94, "O 2p": 3, "Si 3p": 1, "the rest": 2}, "other_spins_edge_below_the_valence_band_top_eV": 0.12, "other_spins_edge_above_the_conduction_band_bottom_eV": 0.94, "top_and_bottom_have_opposite_spins": false}, "structure": {"origin_choice": 2, "cell": {"a": 8.152}, "sites": [["Co", "16c", 0, 0, 0], ["Si", "8b", 0.375, 0.375, 0.375], ["O", "32e", 0.2578, 0.2578, 0.2578]], "relaxed_in": "r²SCAN+U (U = 2.3 eV on Co)", "starting_structure": "a calculated one from the Materials Project"}, "ground_state": {"method": "r²SCAN+U", "program": "our DFT code", "energy_above_hull_meV_per_atom": 25, "magnetic_order": "ferromagnetic", "kind_of_order_is_decided_in_this_method": false}, "notes_on_the_results": {"notes": ["The remaining notes are on the crystal's structure and ground state.", "The crystal lies 25 meV per atom above another structure of this formula, one from the Materials Project in space group Pnma.", "The magnetic order is undecided, since the lowest states are too close to rank with confidence.", "The gap depends on the order: in r²SCAN+U and on the same k-points, another state, with opposed spins and no net moment, has a gap that is 0.07 eV wider.", "The electrons with a U may settle in several states, and this is the lowest that a search found in this cell."]}, "run_times": {"this_property": ["Our DFT code, r²SCAN+U single point with density of states (14 atoms, 6×6×6 k-mesh, 12×12×12 k-mesh for the density of states, spin-polarised): 43 s on 16 vCPUs (AMD EPYC)."]}}